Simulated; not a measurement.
{"formula": "Sr2CrSnO6", "space_group": "P4/mmm", "property": "effective masses", "method": {"name": "r²SCAN+U without spin–orbit coupling or phonons, as the bare bands' conductivity masses, averaged over each edge's carriers at 300 K", "program": "The DFT code and BoltzTraP2 26.3.1"}, "notes": ["A carrier's mass is the harmonic mean over directions.", "The distance to the next band is the least at one k-point, among the states within 0.1 eV of the edge.", "The masses are averaged over magnetic domains.", "The moments are held in their order, which a real crystal may have lost at 300 K. Another order, even of nearly the same energy, can halve or double a heavy mass.", "Values are capped at 50 mₑ. A heavier mass is only rough, and the interpolation's noise can make it far too light.", "These masses can depend strongly on the U, and with the same U two codes differed by a quarter in one of our tests. Real carriers in such a crystal may hop as small polarons, which are left out.", "The remaining notes are on the crystal's structure and ground state.", "r²SCAN+U can choose the wrong magnetic order, or give one to a crystal that really has none."], "caution": "Some of these results are doubtful; see the notes after them.", "values": {"electron_mass_mₑ": 21, "electron_masses_by_direction_mₑ": {"in the ab plane": 15, "along c": "over 50"}, "electron_density_of_states_mass_mₑ": 14, "effective_density_of_conduction_states_at_300_K_per_cm3": 1.4e+21, "distance_to_the_next_conduction_band_of_its_spin_eV": 1.17, "hole_mass_mₑ": 3.4, "hole_masses_by_direction_mₑ": {"in the ab plane": 2.3, "along c": "over 50"}, "hole_density_of_states_mass_mₑ": 5.8, "effective_density_of_valence_states_at_300_K_per_cm3": 3.5e+20, "distance_to_the_next_valence_band_of_its_spin_eV": 0.13}, "structure": {"cell": {"a": 3.964, "c": 7.849}, "sites": [["Sr", "2g", 0, 0, 0.2323], ["Cr", "1c", 0.5, 0.5, 0], ["Sn", "1d", 0.5, 0.5, 0.5], ["O", "2e", 0, 0.5, 0.5], ["O", "2f", 0, 0.5, 0], ["O", "2h", 0.5, 0.5, 0.2366]], "relaxed_in": "r²SCAN+U (U = 1 eV on Cr)", "starting_structure": "a calculated one from the Alexandria database"}, "ground_state": {"method": "r²SCAN+U", "program": "dft", "energy_above_hull_meV_per_atom": 65, "magnetic_order": "antiferromagnetic"}, "notes_on_the_results": {"notes": ["Electrons: 14.7 mₑ in the ab plane and 220 along c, with a harmonic mean of 21.3. Their density-of-states mass, with all bands and valleys, is 14.4 mₑ. At the edge's own wavevector, the next band of its spin lies 1.61 eV higher. Among the states within 0.1 eV of the edge, that vertical distance falls to about 1.17 eV.", "Holes: 2.28 mₑ in the ab plane and 290 along c, with a harmonic mean of 3.41. Their density-of-states mass, with all bands and valleys, is 5.77 mₑ. At the edge's own wavevector, the next band of its spin lies 0.26 eV lower. Among the states within 0.1 eV of the edge, that vertical distance falls to about 0.13 eV.", "The gap of these bands, 0.68 eV, is well under HSE06's, 2.39, but HSE06 can overstate the gaps of such compounds, so either may be the nearer.", "The magnetic cell is twice as large as the crystal's primitive cell. That folds the bands, so the next band can be the same one, brought from another wavevector.", "The remaining notes are on the crystal's structure and ground state.", "In our tests on oxides of tetravalent or pentavalent Cr, so narrow a gap in r²SCAN with a U was typically a quarter of HSE06's. So it may be several times too narrow, though the only one that we could set against measurement was too wide."], "on_the_method": {"known_error": "We have no test on magnets or on bands as narrow as its electrons' and holes', whose masses depend strongly on the functional and the U, and whose real carriers often hop as small polarons."}}, "run_times": {"this_property": ["r²SCAN+U single point with band energies, 6 runs (20 atoms, 147 k-points, spin-polarised): from 14 s (bands at 1 k-point) to 78 s (bands at 320 k-points) on 16 vCPUs (AMD EPYC), summing to 4.3 min.", "BoltzTraP2, band interpolation and Boltzmann transport (20 atoms, 10 bands, 494 irreducible k-points): 7 s on 4 vCPUs (AMD EPYC).", "Together these used 70 vCPU-minutes."]}}